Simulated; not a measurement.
{"formula": "CaCoRuC2", "space_group": "I-4m2", "property": "relaxed structure and formation energy", "method": {"name": "r²SCAN", "program": "dft", "known_error": "On alloys and other crystals with few anions or none in our tests, it missed measured formation enthalpies by 0.05 eV per atom and volumes by 1.5% on average. Its competing phases and elements may have used any of our builds. Put on one zero, their energies agreed within 0.13 meV per atom in nine of ten, but about one magnetic run in fifty ended in another state."}, "notes": ["The hull is built from a list of measured and predicted phases of these elements, in the same method. Most of those were relaxed by a learned potential and then loosely by DFT, which in a few left the potential's cell as it was.", "In our tests the cohesive energies of 22 transition metals missed by 0.4 eV per atom on average, and a compound carries its elements' errors in proportion.", "The states at the Fermi level are averaged over about 0.1 eV.", "Our list of phases has no other structure of this formula, so none was compared.", "r²SCAN puts the magnetic metals Cr, Fe and Co too low in energy beside many of their compounds, so one that has been made can seem unstable, most of all where that element is among its competing phases. In our tests, the formation energies of CoSb, Co₂P, Zr₂Co, HfCo₂, FeGe, FeSi and Cr₃Si lay about 0.1 to 0.2 eV per atom above measured ones, but those of Pt's alloys with Cr or Fe (CrPt₃, FePt, FePt₃ and Fe₃Pt) lay about as far below."], "structure": {"cell": {"a": 3.55, "c": 10.176}, "sites": [["Ca", "2a", 0, 0, 0], ["Co", "2c", 0, 0.5, 0.25], ["Ru", "2d", 0, 0.5, 0.75], ["C", "4e", 0, 0, 0.3389]], "relaxed_in": "r²SCAN", "before_relaxation": {"source": "a guess, made by putting other elements into a structure that a learned potential had relaxed, and scaling its cell", "space_group": "I-4m2", "cell": {"a": 3.671, "c": 9.084}, "sites": [["Ca", "2a", 0, 0, 0], ["Co", "2c", 0, 0.5, 0.25], ["Ru", "2d", 0, 0.5, 0.75], ["C", "4e", 0, 0, 0.3682]]}}, "values": {"formation_energy_eV_per_atom": 0.033, "energy_above_hull_meV_per_atom": 173, "cohesive_energy_eV_per_atom": 5.63, "band_gap_eV": 0.0, "states_at_fermi_level_per_eV_per_atom": 0.36, "unenhanced_sommerfeld_coefficient_mJ_per_K2_per_mol_of_atoms": 0.84, "density_g_per_cm3": 5.8, "volume_Å3_per_atom": 12.82, "magnetic_order": "none", "dimensions_of_bonding": 3, "is_polar": false, "nearest_neighbours_Å": {"Co–C": 1.99, "Ru–C": 1.99, "Ca–C": 3.0}, "neighbours": {"Ca": "8 C at 3.00 Å, 4 Co at 3.10 Å and 4 Ru at 3.10 Å [CaC₈ cube; 2 more C at 3.45 Å]", "Co": "4 C at 1.99 Å, 4 Ru at 2.51 Å and 4 Ca at 3.10 Å [CoC₄ tetrahedron, angles 102 to 126°]", "Ru": "4 C at 1.99 Å, 4 Co at 2.51 Å and 4 Ca at 3.10 Å [RuC₄ tetrahedron, angles 102 to 126°]", "C": "2 Co at 1.99 Å, 2 Ru at 1.99 Å and 4 Ca at 3.00 Å"}, "shortest_distances_of_other_pairs_Å": {"Ca–Ca": 3.55, "Co–Co": 3.55, "Ru–Ru": 3.55}, "lowest_mixture_of_other_formulas": [{"formula": "Ca2C3", "space_group": "C2/m", "share_of_atoms": 0.5, "formation_energy_eV_per_atom": -0.28, "structure_is_from": "our own calculations"}, {"formula": "Co", "share_of_atoms": 0.2}, {"formula": "Ru", "share_of_atoms": 0.2}, {"formula": "C", "share_of_atoms": 0.1}], "energy_above_that_mixture_meV_per_atom": 173}, "notes_on_the_results": {"notes": ["DFT reaches this structure both by itself and after a learned potential has taken the relaxation's first steps. No distortion of lower symmetry was looked for, except any that an order of spins or orbitals brings, so the crystal may be unstable against one.", "Through its 8 C, Ca shares faces with 4 Ca, edges with 4 Ca, 4 Co and 4 Ru, and corners with 8 Co and 8 Ru. Through its 4 C, Co shares edges with 4 Ca and 4 Ru, and corners with 8 Ca and 4 Co (Co–C–Co 126°). Through its 4 C, Ru shares edges with 4 Ca and 4 Co, and corners with 8 Ca and 4 Ru (Ru–C–Ru 126°).", "The formation energy is relative to fcc Ca, ferromagnetic fcc Co (lower in r²SCAN than its usual form), hcp Ru and graphite.", "No lower state came from starting with parallel or opposed spins."]}, "run_times": {"relaxation_and_ground_state": ["The learned potential PET-OMat, first guess at the structure, which DFT may not use (5 atoms): 6 s on 4 vCPUs (AMD EPYC).", "r²SCAN single point, 10 runs: from 5 s (5 atoms, 147 k-points, spin-polarised) to 25 s (10 atoms, 256 k-points, spin-polarised, light settings) on 4 vCPUs (AMD EPYC), summing to 1.9 min.", "r²SCAN single point (10 atoms, 288 k-points, spin-polarised, light settings): 14 s on 16 vCPUs (AMD EPYC).", "r²SCAN relaxation, 3 runs (5 atoms): from 6 s (243 k-points, 2 steps) to 13 s (576 k-points, 6 steps) on 4 vCPUs (AMD EPYC), summing to 27 s.", "r²SCAN single point with band energies (5 atoms, 800 k-points, bands at 278 k-points): 22 s on 4 vCPUs (AMD EPYC).", "Together these used 15 vCPU-minutes."]}}